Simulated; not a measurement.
{"formula": "Ag2Ni2RhO6", "space_group": "C2/m", "property": "electric field gradients and quadrupole couplings", "method": {"name": "r²SCAN+U (U = 2.4 eV on Ni)", "program": "our DFT code", "known_error": "In our tests on 74 crystals, none a known magnet or with a U, 83 quadrupole couplings lay typically 10% from the measured ones, but small ones can be far off, and in four salts with nearly degenerate d orbitals Fe's Mössbauer splittings were mostly 1.6 to 3 times too large."}, "notes": ["The gradients are for atoms at rest. Vzz is the tensor's principal value of largest size. A coupling is the size of eQVzz/h, for the isotope's tabulated quadrupole moment Q (Stone, IAEA, INDC(NDS)-0833, 2021). A site's number counts its element's sites in the structure's order.", "The gradient at Ni is less sure than the known error says. In our repeats of gradients over 0.3 × 10²¹ V/m² that passed our other checks, our DFT code's and VASP's sizes differed by over a quarter at 17 of 48 sites of Ni and 12 of 44 of Ir, against 4% of all others.", "The gradients are those of the magnetic state, whose order, uneven filling of the orbitals or slight distortion can give a site a gradient or an asymmetry that the structure's symmetry forbids. Where it makes a site's atoms differ, the largest is given. An NQR line leaves out the hyperfine field of that order, which would split it.", "The remaining notes are on the crystal's structure and ground state.", "r²SCAN+U can choose the wrong magnetic order, or give one to a crystal that really has none."], "caution": "Some of these results are doubtful; see the notes after them.", "values": {"sites": {"Ag": {"Vzz_1e21_V_per_m2": -17.6, "asymmetry": 0.04}, "Ni": {"Vzz_1e21_V_per_m2": -1.69, "asymmetry": 0.57, "isotope": "61Ni", "quadrupole_coupling_size_MHz": 6.61, "highest_NQR_line_MHz": 3.48}, "Rh": {"Vzz_1e21_V_per_m2": 4.14, "asymmetry": 0.75}, "O1": {"Vzz_1e21_V_per_m2": -3.4, "asymmetry": 0.42, "Vzz_axis": "at 69° to its shortest bond (to Ni)", "isotope": "17O", "quadrupole_coupling_size_MHz": 2.1, "highest_NQR_line_MHz": 0.611}, "O2": {"Vzz_1e21_V_per_m2": -3.12, "asymmetry": 0.9, "Vzz_axis": "at 67° to its shortest bond (to Ni)", "isotope": "17O", "quadrupole_coupling_size_MHz": 1.93, "highest_NQR_line_MHz": 0.519}}}, "structure": {"cell": {"a": 5.167, "b": 8.783, "c": 6.252, "beta": 101.79}, "sites": [["Ag", "4g", 0, 0.1713, 0], ["Ni", "4h", 0, 0.3359, 0.5], ["Rh", "2c", 0, 0, 0.5], ["O", "4i", 0.3735, 0, 0.655], ["O", "8j", 0.1199, 0.1714, 0.3343]], "relaxed_in": "r²SCAN+U (U = 2.4 eV on Ni)", "starting_structure": "a calculated one from the Alexandria database"}, "ground_state": {"method": "r²SCAN+U", "program": "our DFT code", "energy_above_hull_meV_per_atom": 65, "magnetic_order": "ferrimagnetic"}, "notes_on_the_results": {"notes": ["By Löwdin's projections, O1's p orbital along the axis of Vzz holds 1.69 electrons, and the two across it 1.61 each on average; O2's p orbital along the axis of Vzz holds 1.72 electrons, and the two across it 1.64 each on average. These counts move charge from anions to cations, so they compare only between sites with like neighbours, and to about 0.03 electron. In our tests an imbalance of under 0.2 electron followed the gradient poorly.", "At Ag, Ni and Rh, a coarser mesh of k-points may change the gradient by up to a quarter, or by 0.04 × 10²¹ V/m² where it is small.", "Where the asymmetry is near 1, Vzz's sign and axis say little.", "The remaining notes are on the crystal's structure and ground state.", "The electrons with a U may settle in several states, and this is the lowest that a search found in this cell.", "The crystal comes out as a metal with its U, which suits insulators: a U favours moments, and an order of charges or orbitals that would open a gap can be missed.", "The ground state leaves out spin–orbit coupling, which is strong on Rh, and can change or remove the moments, and with them the order and any gap."]}, "run_times": {"this_property": ["Our DFT code, r²SCAN+U single point with electric field gradients, 2 runs (11 atoms, spin-polarised): 55 s (700 k-points) and 84 s (1,440 k-points) on 16 vCPUs (AMD EPYC).", "Our DFT code, r²SCAN+U single point (11 atoms, 700 k-points, spin-polarised): 65 s on 16 vCPUs (AMD EPYC).", "Together these used 54 vCPU-minutes."]}}